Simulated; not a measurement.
{"property": "segregation of a dopant, solute or vacancy to a planar fault", "host": "Ru", "host_structure": "hcp", "fault": "I2 stacking fault on (0 0 0 1)", "guest": "Co on a site of Ru", "series": ["Guests on sites of Ru at the I2 stacking fault on (0 0 0 1) in hcp Ru"], "definition": "A segregation energy is that of the cell with the guest at a site, less that with it at the reference, 11.8 Å from the fault's middle. A negative one means that the fault binds the guest.", "method": "r²SCAN, with plane waves and PAW, in a fixed periodic cell of 144 sites, in which the faults lie 26 Å apart and the guest 9.4 Å from its images. The learned potential PET-MAD, which knows no charge, relaxed 15 starts, with the guest or its neighbours pushed off each site. r²SCAN relaxed every atom, from each ideal site, keeping each start's symmetry. The plane waves faded out smoothly about a cutoff of 510 eV, with Gaussian smearing of 0.2 eV, and energies are taken to zero width. It was relaxed on 4×4×1 k-points, and its energy is on 7×7×2. The DFT code's search for lower electronic states ran on each final structure, on the coarser mesh, and included magnetic ones. PBEsol and RPBE repeated the main sites as single points on r²SCAN's structures, at 390 and 390 eV. The structures were scaled by 0.996 for PBEsol and 1.011 for RPBE, which brings the pure host to that functional's own volume. There is no spin–orbit coupling, and no vibration or temperature. Neighbours are listed out to 3.22 Å, or to 1.22 times the nearest one's distance if that is more.", "known_errors": "No segregation energy has been checked directly. The changes that they imply in an intrinsic fault's energy missed their check against four measured alloys of Cu and Ag, with 5 to 10% of solute: all fell, as measured, but the median error was 75% (8 mJ/m²), and the three of Cu fell too far. Wider or longer cells, or denser k-meshes, moved the energies of ten substitutional solutes in nonmagnetic elemental metals by 0.005 eV (5%) on average, and at most by 0.02. Larger cells weren't tried in compounds. A search with three times the starts and no symmetry changed one of 13 cases drawn at random, none of them an interstitial, by over 0.01 eV. That was Ni in TiN, by 0.06, which can leave its site in several directions. A metal's expansion is an estimate, corrected by the finer mesh's stress and a guessed stiffness, and can differ by 0.05 Å from its relaxed structure's.", "doubts": ["Some of these results are doubtful; see the notes after them."], "segregation_energy_on_the_site_nearest_the_fault's_middle_eV": {"r2SCAN": -0.12, "PBEsol": -0.051, "RPBE": -0.076}, "sites": [{"height_ang": -1.11, "segregation_energy_eV": {"r2SCAN": -0.12, "PBEsol": -0.051, "RPBE": -0.076}, "r2SCAN": {"without_the_guest": {"stacking": "cubic", "neighbours_ang": "3 Ru at 2.643, 6 Ru at 2.704, 3 Ru at 2.720", "bader_charge_e": -0.01}, "neighbours_ang": "1 Ru at 2.631, 2 Ru at 2.638, 2 Ru at 2.693, 2 Ru at 2.705, 5 Ru at 2.711", "move_off_the_site_ang": 0.02, "bader_charge_e": 0.23, "moment_muB": 1.8, "segregation_on_the_coarser_mesh_eV": -0.102}}, {"height_ang": -3.25, "segregation_energy_eV": {"r2SCAN": -0.019, "PBEsol": -0.016, "RPBE": -0.014}, "r2SCAN": {"without_the_guest": {"stacking": "hexagonal", "neighbours_ang": "3 Ru at 2.627, 3 Ru at 2.643, 6 Ru at 2.704", "bader_charge_e": 0.01}, "neighbours_ang": "3 Ru at 2.617, 1 Ru at 2.629, 2 Ru at 2.639, 6 Ru at 2.689", "move_off_the_site_ang": 0.0, "bader_charge_e": 0.2, "moment_muB": 1.59, "segregation_on_the_coarser_mesh_eV": -0.014}}, {"height_ang": -5.36, "segregation_energy_eV": {"r2SCAN": 0.017}, "r2SCAN": {"without_the_guest": {"stacking": "hexagonal", "neighbours_ang": "3 Ru at 2.627, 3 Ru at 2.648, 6 Ru at 2.704", "bader_charge_e": 0.0}, "neighbours_ang": "3 Ru at 2.609, 3 Ru at 2.631, 6 Ru at 2.693", "move_off_the_site_ang": 0.0, "bader_charge_e": 0.19, "moment_muB": 1.56, "segregation_on_the_coarser_mesh_eV": 0.017}}, {"height_ang": -9.63, "segregation_energy_eV": {"r2SCAN": -0.01}, "r2SCAN": {"without_the_guest": {"stacking": "hexagonal", "neighbours_ang": "6 Ru at 2.643, 6 Ru at 2.704", "bader_charge_e": 0.0}, "neighbours_ang": "4 Ru at 2.626, 2 Ru at 2.630, 6 Ru at 2.693", "move_off_the_site_ang": 0.0, "bader_charge_e": 0.2, "moment_muB": 1.58, "segregation_on_the_coarser_mesh_eV": -0.012}}, {"height_ang": -11.76, "role": "the reference", "stands_at_eV": 0.0, "r2SCAN": {"without_the_guest": {"stacking": "hexagonal", "neighbours_ang": "6 Ru at 2.641, 6 Ru at 2.704", "bader_charge_e": 0.0}, "neighbours_ang": "2 Ru at 2.622, 4 Ru at 2.625, 6 Ru at 2.693", "move_off_the_site_ang": 0.0, "bader_charge_e": 0.19, "moment_muB": 1.57}}], "change_in_the_fault's_energy_for_each_percent_of_those_sites_mJ_per_m2": {"about": "It's an estimate for dilute guests spread at random, with no segregation. One part sums the energies on the 6 atomic planes of Ru nearest the fault, and is uncertain by about 1.5, from the reference alone. The other is from the fault's own stress, as each per cent changes the lattice by −0.055%, taken as alike along all axes.", "r2SCAN": -8.1, "its_parts": {"from_the_sites": -6.1}}, "relaxation_volume_at_the_reference_from_the_cell's_pressure_r2SCAN_ang3": -2.2, "clean_fault_r2SCAN": {"energy_mJ_per_m2": 661, "expansion_along_the_normal_ang": 0.08, "volume_for_each_site_ang3": 13.54}, "perfect_crystal_r2SCAN": {"space_group": "P6_3/mmc (194)", "unstrained_cell_to_which_the_indices_refer": {"a_ang": 2.704, "b_ang": 2.704, "c_ang": 4.263, "alpha": 90.0, "beta": 90.0, "gamma": 120.0}, "bulk_modulus_at_fixed_shape_and_sites_GPa": 338}, "structures_r2SCAN": {"about": "The atoms are those nearest the guest, in Å from it, with z along the fault's normal.", "cell_ang": [[8.113, -4.684, 0.0], [0.0, 9.368, 0.0], [-1.352, -0.781, 25.654]], "at_a_height_of_-1.11_ang": ["Co 0.000 0.000 0.000", "Ru -1.330 -0.768 -2.137", "Ru 0.008 1.549 -2.135", "Ru 1.345 -0.767 -2.135", "Ru 0.016 -1.554 2.200", "Ru -1.337 0.791 2.200", "Ru 1.347 2.346 -0.013", "Ru 2.705 -0.006 -0.013", "Ru 1.370 0.791 2.201", "Ru 1.356 -2.347 -0.014", "Ru -1.354 2.348 -0.014", "Ru -1.361 -2.347 -0.014", "Ru -2.713 -0.005 -0.014", "Ru 0.008 -3.112 -2.143", "Ru -2.691 1.563 -2.143", "Ru 2.709 1.564 -2.144", "Ru -2.683 -1.549 2.210", "Ru 2.717 -1.549 2.208", "Ru 0.017 3.127 2.208", "Ru 0.007 0.004 -4.257", "Ru -1.344 -0.776 4.341", "Ru 0.006 1.562 4.341", "Ru 1.356 -0.776 4.341", "Ru -1.344 3.909 -2.150", "Ru 2.713 -3.118 -2.150", "Ru 4.066 -0.775 -2.150", "Ru 1.362 3.909 -2.150", "Ru -1.335 -3.891 2.215", "Ru -4.037 0.790 2.215", "Ru -0.003 4.680 -0.015"], "at_the_reference": ["Co 0.000 0.000 0.000", "Ru 1.332 0.769 -2.121", "Ru 1.336 0.771 2.123", "Ru -0.001 -1.544 2.124", "Ru -0.005 -1.546 -2.122", "Ru -1.338 0.771 2.124", "Ru -1.341 0.769 -2.122", "Ru 1.344 2.334 0.000", "Ru 2.693 -0.003 0.000", "Ru -1.349 -2.331 0.000", "Ru 1.349 -2.331 0.001", "Ru -2.693 -0.003 0.000", "Ru -1.344 2.334 0.001", "Ru 2.698 -1.563 -2.124", "Ru -0.005 3.118 -2.124", "Ru 2.702 -1.561 2.126", "Ru -0.001 3.121 2.126", "Ru -2.704 -1.561 2.126", "Ru -2.708 -1.563 -2.124", "Ru -0.004 -0.002 -4.251", "Ru 0.001 0.001 4.256", "Ru 2.700 3.120 -2.125", "Ru 4.052 0.778 -2.125", "Ru -1.353 -3.904 2.127", "Ru 1.351 -3.904 2.126", "Ru 1.348 -3.907 -2.124", "Ru -4.058 0.781 2.127", "Ru -2.706 3.122 2.126", "Ru -2.709 3.120 -2.124", "Ru 4.056 2.342 0.000"]}, "notes_on_the_results": {"doubts": ["In PBEsol the largest moments at the main sites are 0, 0 and 0 μB, unlike r²SCAN's, so its energies are of another magnetic state.", "In RPBE the largest moments at the main sites are 0.5, 1.04 and 0.6 μB, unlike r²SCAN's, so its energies are of another magnetic state."]}, "run_times": ["r²SCAN relaxation of the perfect crystal, in the DFT code (2 atoms): 19 s on 8 vCPUs (AMD EPYC).", "r²SCAN relaxation of a fault, with single points of it and of the perfect crystal, in the DFT code (12 atoms): 246 s on 16 vCPUs (AMD EPYC).", "a search of a guest's sites and forms on the learned potential PET-MAD (144 atoms): 41 s on 16 vCPUs (Intel Xeon).", "r²SCAN runs of the wide cell without a guest, in the DFT code, 2 runs (144 atoms): 263 to 395 s each on 16 vCPUs (AMD EPYC).", "r²SCAN relaxation and single point of a guest at one site, in the DFT code, 5 runs (144 atoms): 1,757 to 2,784 s each on 32 vCPUs (AMD EPYC).", "PBEsol search for the perfect crystal's volume, in the DFT code (2 atoms): 7 s on 8 vCPUs (AMD EPYC).", "PBEsol single points on r²SCAN's structures, in the DFT code (144 atoms): 41 s on one H200.", "PBEsol single points on r²SCAN's structures, in the DFT code, 2 runs (144 atoms): 1,110 to 1,164 s each on 32 vCPUs (AMD EPYC).", "RPBE search for the perfect crystal's volume, in the DFT code (2 atoms): 9 s on 8 vCPUs (AMD EPYC).", "RPBE single points on r²SCAN's structures, in the DFT code, 3 runs (144 atoms): 754 to 1,316 s each on 32 vCPUs (AMD EPYC)."]}